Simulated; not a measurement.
{"conductor": "Cu (fcc)", "grain_boundary": "asymmetric 52.2° boundary (3 -4 0)/(2 -11 10) (Σ75)", "guest": "C", "series": ["C at the asymmetric 52.2° boundary (3 -4 0)/(2 -11 10) (Σ75) of Cu (fcc)", "8.34 guests per nm² at the asymmetric 52.2° boundary (3 -4 0)/(2 -11 10) (Σ75) of Cu (fcc)"], "method_of_the_energies": "Plane-wave PAW DFT in our DFT code, at 0 K, without vibrations or spin–orbit coupling. The periodic cell has 267 atoms, and two boundaries about 16 Å apart, which an inversion makes alike. r²SCAN relaxed its atoms (to 0.015 eV/Å, on a coarser mesh, and without the program's test for saddles) and its third vector. The energies are single points on a mesh of 20 k-points in the whole zone, in a single layer along the normal, with a Gaussian smearing of 0.15 eV extrapolated to none, and with the search for lower electronic states on. Those in PBEsol and RPBE are on r²SCAN's structures, scaled evenly to each method's own bulk volume. The plane waves fade out smoothly around 540 eV in r²SCAN, 510 eV in PBEsol and 510 eV in RPBE. The segregation energy is the mean cost of moving a guest to the boundary from the perfect crystal, so a negative one favours the boundary. In the perfect crystal the guest has the lowest of 2 forms that r²SCAN relaxed, in holes that a learned potential proposed or in an atom's place. That cell is fixed, and has 144 sites and 78 k-points. Any of the host's atoms that are gained or lost count at the bulk's energy. The clean boundary has the same cutoffs and k-points.", "method_of_the_resistance": "Landauer transmission at zero bias between two semi-infinite perfect crystals, from plane-wave PAW DFT in our DFT code, in r²SCAN, PBEsol and LAK (the meta-GGA of Lebeda, Aschebrock and Kümmel), all on one structure. The junction's potential comes from a slab of 387 atoms, with about 15 Å or more of each crystal, k-points that span 38 Å or more, a Gaussian smearing of 0.1 eV and no search for lower electronic states. Each crystal's potential comes from a bulk run of its own. The plane waves fade out smoothly around 540 eV in r²SCAN, 510 eV in PBEsol and 570 eV in LAK. The conductance per area, G, is averaged over the electrons' energies at 300 K, with the atoms at rest, and is summed over 62 inequivalent k-points in r²SCAN, on a fixed mesh of 12×10. With G₁ and G₂ the perfect crystals' ballistic conductances, the specific resistance is 1/G − (1/G₁ + 1/G₂)/2, a formula that takes the arriving electrons' directions to be randomised. 1 fΩ m² is 10⁻¹⁵ Ω m². The junction is one boundary of the periodic cell, cut midway to the next on each side, and not relaxed again. The program's second, refined self-consistent run was left out.", "structure_found_by": "The clean boundary is the lowest that r²SCAN relaxed after a search on learned potentials. Each of its repeats was given 8 guests. 2 independent searches, and one more from their best, made 2,887 trials on the learned NEP89 and PET-MAD-XS, many with annealing, that varied the guests' places and the host's atoms. The learned PET-MAD ranked the best, and another learned potential annealed the lowest again. r²SCAN relaxed 11 candidates, and this is the lowest that ended soundly, as the relaxation's mesh ranked them. No larger repeat was tried, and the search kept the boundary to a layer about 10 Å thick. The host could rebuild, so the added resistance includes any change of the host's own form, and the segregation energy any gain that the clean boundary's search had missed.", "tests": "For three lone O and C atoms at such boundaries in Ru and Cu, finer meshes at the boundary changed the segregation energy by at most 0.025 eV (2.5%). A finer sum over k-points, with 15 Å of each crystal in place of 11, changed the added resistance by at most 3% of itself. Thicker grains weren't tested with a guest. Without one, grains about 1.7 times as thick changed the resistance by 7% in MoSi2, by 4% in Cu and by under 2% in seven other conductors. On 15 ordered grain boundaries in 11 conductors, 25 Å of each crystal in the slab changed the resistance by at most 0.5%. As a second code, SIESTA with TBtrans repeated 21 of our smaller general boundaries and faults in PBEsol, on the same structures and by the same formula. Of those, 9 had guests, and all were drawn at random. Our DFT code's whole resistance differed from SIESTA's by a median 0.9%, and by at most 19%.", "lab_check": "We found no usable measurement of what a known amount of an impurity adds to a boundary's resistance. On elemental metals' clean boundaries this method missed its lab check, as in earlier studies, since real polycrystals resisted up to several times as much. These energies haven't been compared with measurements.", "geometry": {"chosen": "At random, from the boundaries with unlike planes on the two sides that fit a small periodic cell, are turned by over 15° and lie over 10° from a symmetric one, leaving out those near Σ3 to Σ11. It stands for a general boundary, but isn't a draw from a real film's.", "lower grain": {"plane": "(3 -4 0)", "along_x": "[4 3 1]"}, "upper grain": {"plane": "(2 -11 10)", "along_x": "[5 0 -1]"}, "disorientation_deg": 52.2, "that_smallest_equivalent_rotation's_axis_from_the_boundary's_normal_deg": 90, "sigma": 75, "largest_strain_of_either_grain_in_the_plane_percent": 0.0, "r²SCAN_lattice_constants_A": [3.576, 3.576, 3.576]}, "doubts": ["Some of these results are doubtful; see the notes after them."], "guests_per_nm2": 8.34, "segregation_energy_eV": {"r²SCAN": -1.39, "PBEsol": -1.34, "RPBE": -1.27}, "resistance": {"r²SCAN": {"specific_resistance_fOhm_m2": 0.576, "conductance_per_fOhm_m2": 0.6981, "perfect_crystal's_ballistic_conductance_per_fOhm_m2": 1.17, "percent_of_channels_reflected": 40.2, "percent_that_must_reflect_for_want_of_a_channel_at_the_same_wavevector_of_this_cell": 3.0, "change_in_the_resistance_on_every_other_k_point_percent": -1.0}, "PBEsol": {"specific_resistance_fOhm_m2": 0.563, "conductance_per_fOhm_m2": 0.705, "perfect_crystal's_ballistic_conductance_per_fOhm_m2": 1.17, "percent_of_channels_reflected": 39.7, "percent_that_must_reflect_for_want_of_a_channel_at_the_same_wavevector_of_this_cell": 3.0, "change_in_the_resistance_on_every_other_k_point_percent": -1.0}, "LAK": {"specific_resistance_fOhm_m2": 0.595, "conductance_per_fOhm_m2": 0.6887, "perfect_crystal's_ballistic_conductance_per_fOhm_m2": 1.17, "percent_of_channels_reflected": 40.9, "percent_that_must_reflect_for_want_of_a_channel_at_the_same_wavevector_of_this_cell": 3.0, "change_in_the_resistance_on_every_other_k_point_percent": -1.1}}, "its_range_across_methods_as_percent_of_their_mean": 5.5, "resistivity_that_one_such_boundary_across_a_line_every_10_nm_would_add_uOhm_cm": {"r²SCAN": 5.76, "PBEsol": 5.63, "LAK": 5.95}, "the_clean_boundary": {"r²SCAN_energy_J_m2": 0.93, "specific_resistance_fOhm_m2": {"r²SCAN": 0.196, "PBEsol": 0.195, "LAK": 0.202}}, "added_resistance": {"fOhm_m2": {"r²SCAN": 0.38, "PBEsol": 0.368, "LAK": 0.393}, "as_percent_of_the_clean": {"r²SCAN": 194.2, "PBEsol": 188.5, "LAK": 194.6}, "agreement": "Every method has the resistance rise.", "fOhm_m2_on_every_other_k_point": {"r²SCAN": 0.372, "PBEsol": 0.359, "LAK": 0.385}}, "the_boundary": {"about": "In r²SCAN, against the perfect crystal with as many atoms. An atom is disturbed if its dozen or so nearest neighbours lie, as a root mean square, over 0.25 Å from their places on either side. Those counts, the distances and the holes are of the host's atoms alone. A guest's neighbours reach to 1.25 times its shortest bond to another element, allowing for the atoms' sizes.", "guests": [{"height_over_the_boundary's_plane_A": 0.2, "neighbours_A": [["C", 1.38], ["C", 1.44], ["Cu", 2.09], ["Cu", 2.09], ["Cu", 2.26], ["Cu", 2.3]], "Voronoi_volume_A3": 7.3, "Bader_charge_e": -0.39}, {"height_over_the_boundary's_plane_A": -0.4, "neighbours_A": [["C", 1.42], ["C", 1.43], ["Cu", 1.96], ["Cu", 2.2], ["Cu", 2.43]], "Voronoi_volume_A3": 7.5, "Bader_charge_e": -0.37}, {"height_over_the_boundary's_plane_A": 0.3, "neighbours_A": [["C", 1.38], ["Cu", 1.94], ["Cu", 1.99], ["Cu", 2.0], ["Cu", 2.19], ["Cu", 2.25]], "Voronoi_volume_A3": 8.1, "Bader_charge_e": -0.64}, {"height_over_the_boundary's_plane_A": 0.5, "neighbours_A": [["C", 1.43], ["C", 1.43], ["Cu", 1.91], ["Cu", 2.19], ["Cu", 2.22]], "Voronoi_volume_A3": 7.4, "Bader_charge_e": -0.38}, {"height_over_the_boundary's_plane_A": 0.4, "neighbours_A": [["C", 1.44], ["C", 1.44], ["C", 1.44], ["Cu", 2.17], ["C", 2.44], ["C", 2.46], ["C", 2.53], ["Cu", 2.63]], "Voronoi_volume_A3": 7.0, "Bader_charge_e": -0.1}, {"height_over_the_boundary's_plane_A": 1.5, "neighbours_A": [["C", 1.42], ["C", 1.44], ["Cu", 2.0], ["Cu", 2.21], ["Cu", 2.25]], "Voronoi_volume_A3": 8.0, "Bader_charge_e": -0.35}, {"height_over_the_boundary's_plane_A": 1.5, "neighbours_A": [["C", 1.42], ["C", 1.43], ["Cu", 1.95], ["Cu", 2.09], ["Cu", 2.24]], "Voronoi_volume_A3": 7.1, "Bader_charge_e": -0.42}, {"height_over_the_boundary's_plane_A": -0.4, "neighbours_A": [["C", 1.42], ["C", 1.44], ["Cu", 1.98], ["Cu", 2.19], ["Cu", 2.33], ["Cu", 2.4]], "Voronoi_volume_A3": 7.6, "Bader_charge_e": -0.41}], "the_guest_in_the_bulk": {"sort": "an added atom", "neighbours_A": [["Cu", 1.9], ["Cu", 1.91], ["Cu", 1.91], ["Cu", 1.91], ["Cu", 1.91], ["Cu", 1.91]], "Voronoi_volume_A3": 6.9, "Bader_charge_e": -1.01}, "host's_atoms_gained_by_each_repeat": 1, "with_the_guests": {"repeat's_area_A2": 95.9, "excess_volume_A3_per_A2": 0.8, "disturbed_atoms_per_nm2": 40.7, "thickness_of_their_layer_A": 7.4, "change_in_pairs_within_3.05_A_per_nm2": {"Cu–Cu": -31.3}, "shortest_distances_A": {"Cu–Cu": {"here": 2.33, "in_the_bulk": 2.53}}, "roomiest_hole's_distance_to_its_atoms_A": {"here": 2.66, "in_the_bulk": 1.79}}, "clean": {"repeat's_area_A2": 95.9, "excess_volume_A3_per_A2": 0.21, "disturbed_atoms_per_nm2": 38.6, "thickness_of_their_layer_A": 5.9, "change_in_pairs_within_3.05_A_per_nm2": {"Cu–Cu": -10.4}, "shortest_distances_A": {"Cu–Cu": {"here": 2.29, "in_the_bulk": 2.53}}, "roomiest_hole's_distance_to_its_atoms_A": {"here": 2.0, "in_the_bulk": 1.79}}}, "structure": {"repeat_in_the_plane_A": [[9.1162, 0.0, 0.0], [2.1037, 10.5187, 0.0]], "lower_crystal": {"fills_the_heights_below_A": -0.179, "vectors_A": [[0.7012, 3.5062, 0.0], [-8.415, 3.5062, 0.0], [-2.4544, 0.4909, 0.3576]], "atoms_A": [["Cu", 1.402, 7.012, 0.0]]}, "atoms_between_A": [["Cu", 1.404, 7.025, -0.01], ["Cu", 0.0, 0.0, 0.0], ["Cu", 0.7, 3.493, 0.01], ["Cu", 7.363, 3.988, 0.361], ["Cu", 8.077, 7.515, 0.368], ["Cu", 6.659, 0.49, 0.374], ["Cu", 4.901, 4.487, 0.699], ["Cu", 5.613, 8.001, 0.702], ["Cu", 4.198, 0.976, 0.716], ["Cu", 3.152, 8.496, 1.064], ["Cu", 2.452, 4.979, 1.08], ["Cu", 1.743, 1.458, 1.085], ["Cu", 9.116, 5.47, 1.407], ["Cu", 8.408, 1.951, 1.446], ["Cu", 9.819, 8.992, 1.446], ["Cu", 6.674, 5.97, 1.784], ["Cu", 7.361, 9.468, 1.784], ["Cu", 5.947, 2.441, 1.796], ["Cu", 3.489, 2.941, 2.123], ["Cu", 4.203, 6.462, 2.127], ["Cu", 4.898, 9.951, 2.145], ["Cu", 1.743, 6.957, 2.481], ["Cu", 1.051, 3.412, 2.512], ["Cu", 2.445, 10.448, 2.522], ["Cu", 7.698, 3.914, 2.844], ["Cu", 8.431, 7.453, 2.885], ["Cu", 7.006, 0.424, 2.906], ["Cu", 5.261, 4.429, 3.164], ["Cu", 5.959, 7.933, 3.195], ["Cu", 4.535, 0.889, 3.208], ["Cu", 3.486, 8.413, 3.57], ["Cu", 2.796, 4.926, 3.596], ["Cu", 2.099, 1.372, 3.624], ["Cu", 9.441, 5.379, 3.86], ["Cu", 8.751, 1.883, 3.962], ["Cu", 10.154, 8.937, 4.0], ["Cu", 7.702, 9.403, 4.285], ["Cu", 7.042, 5.926, 4.284], ["Cu", 6.269, 2.373, 4.307], ["Cu", 3.832, 2.902, 4.564], ["Cu", 4.562, 6.379, 4.604], ["Cu", 5.203, 9.841, 4.692], ["Cu", 2.037, 6.876, 4.948], ["Cu", 1.449, 3.342, 5.02], ["Cu", 2.792, 10.369, 5.039], ["Cu", 7.981, 3.836, 5.337], ["Cu", 8.798, 7.401, 5.47], ["Cu", 7.292, 0.408, 5.473], ["Cu", 5.59, 4.424, 5.604], ["Cu", 6.303, 7.853, 5.682], ["Cu", 4.778, 0.841, 5.691], ["Cu", 3.758, 8.152, 6.062], ["Cu", 2.406, 1.311, 6.184], ["Cu", 3.198, 5.017, 6.239], ["Cu", 9.732, 5.203, 6.241], ["Cu", 9.095, 1.97, 6.417], ["Cu", 10.629, 8.997, 6.623], ["Cu", 7.843, 9.368, 6.781], ["Cu", 7.361, 5.813, 6.815], ["Cu", 6.495, 2.477, 6.857], ["Cu", 4.132, 2.907, 6.912], ["Cu", 5.259, 9.626, 7.23], ["Cu", 1.891, 6.779, 7.393], ["C", 6.872, 0.206, 7.626], ["C", 8.293, 0.158, 7.638], ["Cu", 1.743, 3.404, 7.672], ["Cu", 5.298, 7.112, 7.71], ["Cu", 5.553, 4.666, 7.975], ["Cu", 8.76, 7.531, 8.055], ["C", 1.279, 1.432, 8.185], ["C", 2.348, 0.57, 8.303], ["C", 8.999, 1.143, 8.422], ["Cu", 4.235, 0.974, 8.489], ["C", 6.147, 1.073, 8.501], ["Cu", 9.16, 5.148, 8.514], ["Cu", 3.312, 8.396, 8.54], ["Cu", 3.524, 5.836, 8.835], ["Cu", 6.758, 8.746, 9.017], ["Cu", 3.85, 3.473, 9.16], ["Cu", 10.198, 9.237, 9.28], ["Cu", 7.031, 6.261, 9.291], ["Cu", 7.345, 3.798, 9.421], ["C", 8.318, 1.814, 9.503], ["C", 6.904, 1.759, 9.506], ["Cu", 1.43, 6.889, 9.781], ["Cu", 4.672, 9.952, 9.937], ["Cu", 2.213, 1.964, 9.981], ["Cu", 1.789, 4.449, 9.998], ["Cu", 4.937, 7.443, 10.197], ["Cu", 7.992, 10.497, 10.415], ["Cu", 5.276, 4.985, 10.455], ["Cu", 8.444, 7.959, 10.608], ["Cu", 5.54, 2.536, 10.66], ["Cu", 9.173, 2.954, 10.901], ["Cu", 8.756, 5.446, 10.903], ["Cu", 0.301, 0.471, 10.928], ["Cu", 2.819, 8.527, 11.042], ["Cu", 3.17, 6.017, 11.354], ["Cu", 3.85, 0.985, 11.527], ["Cu", 6.347, 9.004, 11.552], ["Cu", 3.484, 3.499, 11.569], ["Cu", 6.679, 6.526, 11.798], ["Cu", 9.808, 9.506, 11.954], ["Cu", 7.346, 1.492, 11.995], ["Cu", 7.027, 4.034, 12.0], ["Cu", 10.171, 7.016, 12.249], ["Cu", 1.378, 4.507, 12.447], ["Cu", 4.2, 10.032, 12.466], ["Cu", 1.739, 1.998, 12.478], ["Cu", 4.569, 7.556, 12.693], ["Cu", 4.908, 5.046, 12.923], ["Cu", 5.621, 0.03, 12.994], ["Cu", 5.253, 2.542, 13.074], ["Cu", 8.083, 8.055, 13.152], ["Cu", 8.413, 5.563, 13.386], ["Cu", 8.759, 3.046, 13.465], ["Cu", 9.106, 0.538, 13.472], ["Cu", 2.452, 8.568, 13.587], ["Cu", 2.802, 6.067, 13.826], ["Cu", 3.136, 3.574, 14.019], ["Cu", 3.498, 1.067, 14.022], ["Cu", 5.968, 9.099, 14.073], ["Cu", 6.308, 6.597, 14.285], ["Cu", 6.659, 4.093, 14.48], ["Cu", 7.019, 1.581, 14.502], ["Cu", 9.475, 9.598, 14.529], ["Cu", 9.824, 7.1, 14.744], ["Cu", 1.037, 4.601, 14.942], ["Cu", 1.394, 2.098, 14.993], ["Cu", 3.856, 10.116, 15.004], ["Cu", 4.204, 7.622, 15.189], ["Cu", 4.552, 5.121, 15.414], ["Cu", 5.265, 0.121, 15.524], ["Cu", 4.902, 2.624, 15.53], ["Cu", 7.716, 8.134, 15.649]], "upper_crystal": {"fills_the_heights_above_A": 15.76, "vectors_A": [[9.1162, 0.0, 0.0], [2.1037, 10.5187, 0.0], [0.3506, -2.5011, 0.1192]], "atoms_A": [["Cu", 7.711, 8.135, 15.7]]}}, "notes_on_the_results": {"doubts": ["The host has changed its form, which the added resistance includes. With the guests taken out again, r²SCAN relaxes it to 0.24 eV a repeat above the clean form, where it has 0.205 fΩ m² against the clean form's 0.196.", "Fewer than two of the independent searches ended on a form that r²SCAN puts within 0.03 J/m² of this one, so a lower one may well exist."]}, "run_times": ["search for the boundary's low forms, on the learned potentials NEP89, PET-MAD-XS and PET-MAD, 3 runs: 4,327 to 4,731 s each on 32 vCPUs (AMD EPYC, Intel Xeon).", "anneals by molecular dynamics, and relaxations with a learned potential, and not DFT (267 atoms): 879 s on one shared H100.", "r²SCAN relaxation of a form of the boundary, in our DFT code, 11 runs (263 to 269 atoms): 17 to 27 s each on one H200.", "r²SCAN single points of the grains' perfect crystals, in our DFT code, 2 runs (1 atoms): 8 to 14 s each on one H200.", "r²SCAN relaxation of the clean boundary, in our DFT code (249 atoms): 11 s on one H200.", "relaxations of the guest in the perfect crystal's holes, on the learned potential PET-MAD (145 atoms): 98 s on 32 vCPUs (AMD EPYC).", "r²SCAN relaxation of the guest in the perfect crystal, in our DFT code, 2 runs (144 to 145 atoms): 13 to 19 s each on one H200.", "r²SCAN single point of the perfect supercell, in our DFT code (144 atoms): 45 s on 16 vCPUs (AMD EPYC).", "r²SCAN single point of the guest in the perfect crystal, in our DFT code (145 atoms): 86 s on one H200.", "r²SCAN single point of the perfect supercell, in our DFT code (144 atoms): 127 s on one H200.", "PBEsol relaxation of the bulk, in our DFT code (1 atoms): 6 s on 16 vCPUs (AMD EPYC).", "PBEsol single point of the guest in the perfect crystal, in our DFT code (145 atoms): 51 s on one H200.", "PBEsol single point of the perfect supercell, in our DFT code (144 atoms): 35 s on one H200.", "RPBE relaxation of the bulk, in our DFT code (1 atoms): 6 s on 16 vCPUs (AMD EPYC).", "RPBE single point of the guest in the perfect crystal, in our DFT code (145 atoms): 93 s on one H200.", "RPBE single point of the perfect supercell, in our DFT code (144 atoms): 41 s on one H200.", "r²SCAN single point of the bicrystal with its guests, in our DFT code (267 atoms): 102 s on one H200.", "PBEsol single point of the bicrystal with its guests, in our DFT code (267 atoms): 43 s on one H200.", "PBEsol single points of the grains' perfect crystals, in our DFT code (1 atoms): 14 s on one H200.", "RPBE single point of the bicrystal with its guests, in our DFT code (267 atoms): 55 s on one H200.", "RPBE single points of the grains' perfect crystals, in our DFT code (1 atoms): 12 s on one H200.", "r²SCAN single point of the bicrystal, in our DFT code (249 atoms): 128 s on one H200.", "PBEsol single point of the bicrystal, in our DFT code (249 atoms): 43 s on one H200.", "RPBE single point of the bicrystal, in our DFT code (249 atoms): 45 s on one H200.", "r²SCAN transmission in our DFT code, 3 runs (378 to 387 atoms): 236 to 283 s each on one H200.", "PBEsol transmission in our DFT code, 2 runs (378 to 387 atoms): 226 to 234 s each on one H200.", "LAK transmission in our DFT code, 2 runs (378 to 387 atoms): 264 to 281 s each on one H200.", "r²SCAN relaxation of the boundary with its guests taken out again, in our DFT code (251 atoms): 34 s on one H200."]}